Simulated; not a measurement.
{"formula": "Nb2Fe3Ru", "space_group": "P6_3/mmc", "property": "relaxed structure and formation energy", "method": {"name": "r²SCAN", "program": "dft", "known_error": "On magnetic metals in our tests, it missed measured formation enthalpies by 0.08 eV per atom and volumes by 2% on average. Its competing phases and elements may have used any of our builds. Put on one zero, their energies agreed within 0.13 meV per atom in nine of ten, but about one magnetic run in fifty ended in another state."}, "notes": ["A learned potential took the relaxation's first steps, and DFT finished it. No distortion of lower symmetry was looked for, except any that an order of spins or orbitals brings, so the crystal may be unstable against one.", "The hull is built from a list of measured and predicted phases of these elements, in the same method. Most of those were relaxed by a learned potential and then loosely by DFT, which in a few left the potential's cell as it was.", "In our tests the cohesive energies of 22 transition metals missed by 0.4 eV per atom on average, and a compound carries its elements' errors in proportion.", "The states at the Fermi level are averaged over about 0.1 eV.", "The formation energy is relative to bcc Nb, ferromagnetic bcc Fe and hcp Ru.", "Our list of phases has no other structure of this formula, so none was compared.", "r²SCAN puts the magnetic metals Cr, Fe and Co too low in energy beside many of their compounds, so one that has been made can seem unstable, most of all where that element is among its competing phases. In our tests, the formation energies of CoSb, Co₂P, Zr₂Co, HfCo₂, FeGe, FeSi and Cr₃Si lay about 0.1 to 0.2 eV per atom above measured ones, but those of Pt's alloys with Cr or Fe (CrPt₃, FePt, FePt₃ and Fe₃Pt) lay about as far below.", "r²SCAN can give a metal moments that are too large, or that the real one lacks, and can choose the wrong order."], "structure": {"cell": {"a": 4.896, "c": 8.168}, "sites": [["Nb", "4f", "1/3", "2/3", 0.0579], ["Fe", "6h", 0.8281, 0.6562, 0.25], ["Ru", "2a", 0, 0, 0]], "relaxed_in": "r²SCAN", "before_relaxation": {"source": "a calculated one from the Alexandria database", "space_group": "P6_3/mmc", "cell": {"a": 4.834, "c": 8.075}, "sites": [["Nb", "4f", "1/3", "2/3", 0.0696], ["Fe", "6h", 0.8251, 0.6502, 0.25], ["Ru", "2a", 0, 0, 0]]}}, "values": {"formation_energy_eV_per_atom": -0.084, "energy_above_hull_meV_per_atom": 54, "cohesive_energy_eV_per_atom": 5.61, "band_gap_eV": 0.0, "states_at_fermi_level_per_eV_per_atom": 0.97, "unenhanced_sommerfeld_coefficient_mJ_per_K2_per_mol_of_atoms": 2.28, "density_g_per_cm3": 8.9, "volume_Å3_per_atom": 14.13, "magnetic_order": "antiferromagnetic", "kind_of_order_is_decided_in_this_method": true, "net_moment_μB_per_formula_unit": 0.0, "dimensions_of_bonding": 3, "is_polar": false, "nearest_neighbours_Å": {"Fe–Fe": 2.37, "Fe–Ru": 2.51, "Nb–Fe": 2.86}, "neighbours": {"Nb": "9 Fe (3 at 2.86 and 6 at 2.91 Å), 3 Ru at 2.87 Å and 4 Nb (3 at 2.98 and 1 at 3.14 Å)", "Fe": "4 Fe (2 at 2.37 and 2 at 2.53 Å), 2 Ru at 2.51 Å and 6 Nb (2 at 2.86 and 4 at 2.91 Å) [icosahedron]", "Ru": "6 Fe at 2.51 Å and 6 Nb at 2.87 Å [icosahedron]"}, "lowest_mixture_of_other_formulas": [{"formula": "Nb2Ru", "space_group": "P-3m1", "share_of_atoms": 0.5, "formation_energy_eV_per_atom": -0.275, "structure_is_from": "OQMD"}, {"formula": "Fe", "share_of_atoms": 0.5}], "energy_above_that_mixture_meV_per_atom": 54}, "run_times": {"relaxation_and_ground_state": ["The learned potential PET-OMat, first guess at the structure, which DFT may not use (12 atoms): 11 s on 4 vCPUs (AMD EPYC).", "r²SCAN single point, 5 runs (12 atoms): from 11 s (320 k-points, light settings) to 27 s (320 k-points, spin-polarised, light settings) on 4 vCPUs (AMD EPYC), summing to 95 s.", "r²SCAN single point, 14 runs (spin-polarised): from 14 s (12 atoms, 320 k-points, light settings) to 67 s (24 atoms, 300 k-points) on 16 vCPUs (AMD EPYC), summing to 5.4 min.", "r²SCAN relaxation, 4 runs (spin-polarised): from 17 s (12 atoms, 320 k-points, 5 steps) to 58 s (12 atoms, 320 k-points, 6 steps) on 16 vCPUs, summing to 2.3 min.", "r²SCAN single point with band energies (12 atoms, 600 k-points, bands at 128 k-points, spin-polarised): 36 s on 16 vCPUs (AMD EPYC).", "Together these used 2.3 vCPU-hours."]}}